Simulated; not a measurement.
{"formula": "Cu6AgAu5", "space_group": "Cmmm", "property": "orbital make-up of the electronic states", "method": {"name": "r²SCAN, with Löwdin's projections of the states", "program": "our DFT code", "known_error": "In our tests on 61 crystals, our DFT code and VASP agreed within 0.05 eV on a centre and 1 point on a share nine times in ten, but another choice of orbitals often changes a share by 10 to 60% of itself, and typically moves a centre by 0.1 eV, or by 0.3 for an early metal's d and 0.7 for a metal's p."}, "notes": ["Our DFT code projects the states on free atoms' orbitals, made orthogonal by Löwdin's method, and our own script averages over energy, so counts and shares are approximate.", "A shell's centre is the mean energy of the middle 80% of its filled states, over all its element's atoms, and its marks are the means around their 10% and 90% points. Its count includes its share of the bonds, so a formally empty shell has one too.", "Energies are from the Fermi level, and states are counted down to −12 eV. A shell may have gaps between its marks, so its centre is a mean and needn't be a level. Weight in a distant band can pull a mark far out, and the centre too.", "Densities of states are of both spins, and are converged to about 5%, except beside narrow peaks and in dips. Those at the Fermi level are averaged over about 0.1 eV, so beside a steep edge they take in its tail.", "These states are calculated without spin–orbit coupling, which would split Au 5d."], "caution": "Some of these results are doubtful; see the notes after them.", "values": {"filled_shells": {"Cu 3d": {"electrons_per_atom": 9.8, "centre_eV": -2.53, "lower_mark_eV": -4.5, "upper_mark_eV": -1.8}, "Ag 4d": {"electrons_per_atom": 9.8, "centre_eV": -5.1, "lower_mark_eV": -6.4, "upper_mark_eV": -3.0}, "Au 5d": {"electrons_per_atom": 9.8, "centre_eV": -4.87, "lower_mark_eV": -6.5, "upper_mark_eV": -2.3}}, "states_at_the_fermi_level_per_eV_per_atom": 0.29, "mean_states_per_eV_per_atom_in_ranges_from_the_fermi_level": {"−1.5 to 0 eV": 0.31, "−0.3 to 0 eV": 0.28, "0 to 0.3 eV": 0.27, "0 to 1.5 eV": 0.26}, "shares_at_the_fermi_level_percent": {"Cu 3d": 17, "Au 5d": 13, "Ag 4d": 2, "the rest": 68}, "states_at_the_fermi_level_per_eV_per_atom_of_its_element": {"Cu 3d": 0.097, "Ag 4d": 0.054, "Au 5d": 0.091}}, "structure": {"cell": {"a": 4.058, "b": 12.176, "c": 7.046}, "sites": [["Cu", "4k", 0, 0, 0.2506], ["Cu", "8n", 0, 0.3323, 0.2499], ["Ag", "2b", 0.5, 0, 0], ["Au", "2c", 0.5, 0, 0.5], ["Au", "4i", 0, 0.1651, 0], ["Au", "4j", 0, 0.1662, 0.5]], "relaxed_in": "r²SCAN", "starting_structure": "a calculated one from the Alexandria database"}, "ground_state": {"method": "r²SCAN", "program": "our DFT code", "energy_above_hull_meV_per_atom": 21, "magnetic_order": "none"}, "notes_on_the_results": {"notes": ["Within 1.5 eV of the Fermi level the density of states, per eV and atom and averaged over about 0.1 eV, is highest (0.62) at the lower end of that range. Within 1.5 eV of the Fermi level it is lowest (0.24) at the upper end of that range.", "The rest of the states lies in shells that aren't named, such as most elements' outer s, or in no orbital, as between the atoms. At the Fermi level it is so large that the named shells are a poor description. Most metals' empty p shells aren't projected on, so their neighbours' counts and shares take in part of that weight.", "The remaining notes are on the crystal's structure and ground state.", "The crystal's relaxation began in space group P2/m with 12 atoms in the primitive cell, and ended within 0.03 Å of the higher symmetry of space group Cmmm."]}, "run_times": {"this_property": ["Our DFT code, r²SCAN single point with density of states (12 atoms, 405 k-points, 2,890-point k-mesh for the density of states): 38 s on 16 vCPUs (AMD EPYC)."]}}